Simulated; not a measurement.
{"formula": "V2O5", "space_group": "C2/m", "property": "point defect", "of": {"defect": "N on O's site", "site": ["O", "4i", 0.3186, 0, 0.9988]}, "method": {"name": "HSE06 supercell at one k-point, with the atoms held where r²SCAN+rVV10 left them after a search in PBEsol, and corrected for its size", "program": "VASP 6.6.1, with our DFT code for the band gap and the permittivities, and pydefect 0.10.1 for the correction", "known_error": "Only two deep acceptors' levels were checked, which were 0.06 and 0.13 eV deeper than measured."}, "notes": ["Charges from +3 to −1 were calculated, in a supercell of 70 atoms whose images lie 10.4 Å apart. There, at one mean-value k-point, away from Γ, VASP relaxed 15 defect structures with PBEsol, and then, with r²SCAN+rVV10, the best at each charge that the defect held. A relaxation stops, often at its first step in the second functional, once it is predicted to gain under 4 meV more in the first or 8 meV in the second, and that gain is counted. One that runs out of steps may have up to 50 meV left. The size correction (after Kumagai and Oba) uses a static permittivity of 5 to 25 by axis. Of three sites it is on the one that is lowest at a charge of −1, by 0.26 and 0.41 eV in PBEsol. Its other charges were started only there, and on another site its levels may differ.", "In such a compound of V, HSE06's gap may be too wide as well as too narrow, and the levels' depths err with it.", "The remaining notes are on the crystal's structure and ground state.", "The gap in r²SCAN+rVV10 is typically 20 to 30% too narrow, by our tests."], "caution": "Some of these results are doubtful; see the notes after them.", "structure": {"cell": {"a": 11.509, "b": 3.539, "c": 4.241, "beta": 90.38}, "sites": [["V", "4i", 0.1483, 0, 0.1091], ["O", "2a", 0, 0, 0], ["O", "4i", 0.1467, 0, 0.4811], ["O", "4i", 0.3186, 0, 0.9988]], "relaxed_in": "r²SCAN+rVV10", "starting_structure": "a calculated one from the Materials Project"}, "values": {"host_band_gap_eV": 3.14, "stable_charges": null, "transition_levels": [{"charges": "+3/+2", "above_valence_band_eV": 1.85, "below_conduction_band_eV": 1.29}, {"charges": "+2/-1", "above_valence_band_eV": null, "below_conduction_band_eV": null}]}, "ground_state": {"method": "r²SCAN+rVV10", "program": "our DFT code", "energy_above_hull_meV_per_atom": 15, "magnetic_order": "none"}, "notes_on_the_results": {"notes": ["VASP then ran HSE06 on five of the defect's structures and on the perfect cell, with the atoms held. Those are the states that were stable in r²SCAN or might become so, and the hybrid hasn't tested any other charge. The valence-band top is the perfect cell's highest level, moved by r²SCAN's step from its k-point to the true top, and the gap of 3.1 eV is HSE06's by our DFT code.", "As the Fermi level rises through the gap, the defect's charge seems to go from +3 to +2, then −1. (+3/+2) lies 1.85 eV above the valence-band top and 1.29 eV below the conduction-band bottom. (+2/−1) isn't settled: at a charge of +1, a further electron may well be held like the one before it, but this method can't show by how much. Whatever that state's energy, the charges +2 and 0 cross 2.20 eV above the valence-band top and 0.94 eV below the conduction-band bottom. The charge of −1 may not be stable at all, since the state at a charge of +1 may lie lower.", "Counting from the valence-band top, the study from r²SCAN+rVV10's energies, in the same gap, has (+3/+2) at 1.71 eV; (+2/−1) unsettled at 1.99 eV. Not all of that study's levels are settled.", "At a charge of −1, it has 3 V at 1.83 to 1.96 Å, where O had 3 V at 1.87 to 2.02 Å. At a charge of +2, with one unpaired electron and 72% of the atoms' spin on one O and one N, it has 1 O at 1.27 Å and 2 V at 1.93 to 2.01 Å, where O had 3 V at 1.87 to 2.02 Å (of which 1 V is now 2.65 Å away), and lies 0.6 Å off the site, and one O atom has moved 1.0 Å towards the defect's site. At a charge of +3, it has 1 O at 1.19 Å, where O had 3 V at 1.87 to 2.02 Å (of which 3 V are now 2.07 to 2.96 Å away), and lies 0.9 Å off the site, and one V atom has moved 1.1 Å off its site.", "At a charge of +3, HSE06 leaves a force of 1.8 eV/Å, net of any in the perfect cell, on an atom, so that state might gain up to some tenths of an eV by relaxing.", "These further numbers aren't settled. By HSE06's own states, at +3, +2, +1, 0 and −1, (+2/−1) lies 1.05 eV below the conduction-band bottom, and (+2/+1) lies 0.35 eV inside the conduction band.", "No charge more positive than +3 was calculated, though it may reach one, so a level may be missing. Only the nearest neighbours are listed, so longer bonds may be left out.", "The remaining notes are on the crystal's structure and ground state.", "The crystal's relaxation began in space group P-1 with 14 atoms in the primitive cell, and ended within 0.03 Å of the higher symmetry of space group C2/m.", "The crystal lies 15 meV per atom above another structure of this formula, one from our own calculations in space group P4/n."]}, "run_times": {"this_property": ["Our DFT code, r²SCAN single point, 2 runs (7 atoms): 4 s (120 k-points) and 8 s (480 k-points) on 4 vCPUs (AMD EPYC).", "Our DFT code, r²SCAN single point with band energies, 3 runs (7 atoms): from 4 s (192 k-points, bands at 4 k-points) to 7 s (120 k-points, bands at 165 k-points) on 4 vCPUs, summing to 16 s.", "Our DFT code, HSE06 single point with band energies (7 atoms, 120 k-points, bands at 3 k-points): 30 s on 16 vCPUs (AMD EPYC).", "Our DFT code, r²SCAN DFPT Γ-point phonons, permittivity and Born charges with their ground state (7 atoms, 200 k-points, further k-points of its own for the field's response): 40 s on 4 vCPUs (Intel Xeon 6975P-C).", "pydefect, finite-size charge corrections, 20 runs: 2 to 3 s each on 4 vCPUs, summing to 47 s.", "Its runs, timed or not, include those on the perfect crystal, and the semilocal search for the defect's structures."]}}